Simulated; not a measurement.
{"material": "amorphous Si₅₇Al₃₈B₅ oxide", "nominal_atomic_percent": {"Al": 13.64, "B": 1.8, "O": 64.09, "Si": 20.47}, "how_its_cells_were_made": "The learned potential PET-MAD-S 1.6 cooled 6 melts of about 103 atoms (starting temperature 4000 to 4500 K) at 110 to 120 K/ps, with its pressure corrected to DFT's, to 45% of their starting temperature, and then to 300 K in a few ps. VASP, in r²SCAN+rVV10 without spin, then relaxed each glass's atoms and volume at 0 K. Springs kept the hot anions from pairing. So fast a quench leaves more disorder than a real glass has, and the composition may really crystallise or unmix.", "cell": "Number 2 of 6. One cell's values scatter about the glass's.", "atoms_in_the_cell": {"Al": 14, "B": 2, "O": 66, "Si": 21}, "structure": {"method": "A learned potential's quench, last relaxed in r²SCAN+rVV10 by our DFT code.", "cubic_cell_side_angstrom": 11.349, "positions_angstrom": {"Al": [[0.46, 6.9, 5.88], [1.47, 9.34, 6.43], [5.47, 0.01, 2.7], [8.13, 2.73, 7.51], [4.72, 2.07, 1.18], [7.76, 0.72, 5.0], [3.91, 7.39, 10.56], [9.55, 9.18, 6.12], [5.5, 10.27, 11.16], [11.04, 6.04, 8.88], [4.11, 6.17, 2.02], [1.21, 4.26, 7.47], [1.54, 1.86, 2.42], [3.3, 3.44, 6.29]], "B": [[2.97, 3.71, 2.54], [5.07, 8.28, 6.57]], "O": [[7.89, 3.94, 6.31], [3.89, 4.62, 2.7], [9.6, 5.32, 9.49], [4.24, 10.43, 3.41], [4.54, 7.01, 6.57], [8.76, 7.66, 5.9], [5.63, 6.98, 2.08], [10.8, 3.43, 4.08], [7.05, 11.0, 3.38], [2.66, 7.01, 2.38], [4.85, 3.44, 7.08], [6.09, 1.24, 5.21], [0.43, 7.38, 9.66], [2.02, 0.61, 3.42], [9.45, 9.78, 10.88], [0.23, 1.71, 1.39], [8.86, 10.36, 4.87], [0.4, 8.05, 0.97], [0.47, 4.31, 9.07], [8.25, 1.03, 6.78], [5.41, 3.44, 0.42], [2.3, 2.64, 7.63], [0.61, 5.9, 4.45], [6.25, 8.52, 5.96], [3.75, 2.66, 4.8], [9.33, 3.0, 1.9], [7.06, 10.28, 0.52], [1.99, 7.59, 6.69], [6.42, 10.8, 7.61], [1.45, 3.78, 5.72], [10.77, 0.28, 9.41], [5.35, 8.29, 11.2], [4.94, 0.28, 0.92], [3.39, 7.16, 8.96], [1.99, 9.58, 2.41], [4.38, 9.27, 7.23], [8.48, 4.53, 3.82], [2.53, 8.18, 0.03], [9.07, 9.75, 2.17], [9.01, 9.96, 7.55], [3.84, 0.43, 7.59], [7.91, 7.87, 0.73], [8.72, 1.85, 4.17], [9.34, 0.92, 0.26], [10.4, 3.19, 10.92], [1.68, 3.65, 3.11], [6.59, 5.85, 11.25], [5.32, 1.79, 2.85], [6.82, 2.67, 8.65], [1.14, 10.32, 7.78], [2.78, 5.16, 7.26], [0.07, 5.8, 7.18], [6.06, 3.79, 4.35], [6.81, 6.1, 5.06], [2.24, 9.9, 5.05], [7.51, 8.34, 3.73], [11.22, 8.6, 5.92], [9.65, 2.88, 8.34], [4.08, 5.83, 0.15], [5.2, 4.66, 9.4], [8.16, 0.24, 9.38], [3.05, 2.59, 1.67], [4.25, 2.25, 9.4], [2.0, 0.8, 9.5], [4.79, 10.4, 9.62], [0.98, 9.89, 10.39]], "Si": [[2.65, 10.49, 3.63], [10.23, 3.82, 9.48], [8.41, 9.42, 0.72], [7.32, 4.57, 4.97], [9.29, 3.17, 3.5], [6.44, 7.25, 0.72], [10.17, 2.19, 0.8], [8.15, 9.8, 3.49], [9.46, 11.32, 10.31], [0.9, 8.36, 10.79], [4.88, 10.6, 8.02], [1.89, 8.19, 1.67], [5.3, 2.39, 4.43], [3.08, 1.52, 8.55], [7.34, 7.59, 5.17], [5.34, 3.24, 8.58], [0.74, 4.31, 4.37], [0.89, 10.99, 9.21], [7.97, 11.14, 7.84], [3.2, 6.72, 7.43], [5.36, 4.82, 10.98]]}}, "density": {"method": "The volume that VASP's r²SCAN+rVV10 gave after the learned potential's quench.", "known_error": "It was 4% from the measured density (root mean square) in 45 oxide glasses and dense films.", "g_per_cm3": 2.32}, "thermal_conductivity": {"method": "Calculated by the harmonic theory of Allen and Feldman, in r²SCAN+rVV10 without spin, by our plane-wave PAW DFT code. That relaxed the cell's atoms again at its volume, to 0.003 eV/Å, and found its force constants by perturbation theory, at 500 eV and Γ. They were interpolated to 4×4×4 wavevectors, with the long-ranged forces of the Born charges. A mode's diffusivity sums its couplings to the others by the heat flux, and we gave that sum's delta function a Gaussian's standard deviation of 1.5 meV, which is four spacings of the lower half of the modes. The modes have Bose–Einstein statistics, and the structure is frozen at every temperature. Anharmonicity, the long free paths of sound waves, any electrons' heat and a film's interfaces are left out.", "known_error": "It usually reads low, and it failed its check on films. For about 55 bulk oxide glasses at room temperature, it gave a median 0.8 of the measured value, and 0.65 to 1.1 for eight in ten. About a quarter of those were measured as diffusivities, which we multiplied by our own heat capacities. For 19 oxide and nitride films the median was 0.8 too, but that range was 0.5 to 1.6, and it predicted the changes between one laboratory's films no better than assuming none. In–Zn and In–Ga–Zn oxides read 0.45 to 0.75, and no oxide of Hf or Zr could be checked. Other temperatures are nearly unchecked, and the cold values can be much lower still, as Si₃N₄'s was at 100 K.", "at_300_k_w_per_m_k": 0.89, "along_x_y_and_z_at_300_k_w_per_m_k": [0.775, 0.994, 0.901], "by_temperature_w_per_m_k": {"100 K": 0.432, "150 K": 0.608, "200 K": 0.732, "250 K": 0.823, "300 K": 0.89, "400 K": 0.981, "500 K": 1.04, "600 K": 1.07}}, "dielectric_response": {"method": "Perturbation theory in r²SCAN+rVV10 by our DFT code, on a shifted 2×2×2 mesh, with the ions' part from the harmonic modes at Γ. One soft mode can dominate that part in a cell.", "known_error": "These weren't themselves checked against measurements. In 356 oxide cells both constants were a median 2% above those of a method in VASP, whose static constant erred by about 25% against measured oxides. That one was 1.6 to 1.8 times too high for five of nine films with much La or Zr, and only 0.4 to 0.6 of the four highest measured constants, those of Nb₂O₅, SrTa₂O₆, LaLuO₃ and a bismuth borate.", "electronic_dielectric_constant": 2.25, "static_dielectric_constant": 4.51, "mean_born_charges_e": {"Al": 2.66, "B": 2.13, "O": -1.63, "Si": 3.13}}, "run_times": ["r²SCAN+rVV10 relaxation, perturbation theory with a field and Allen–Feldman sums in our DFT code (103 atoms): 418 s on 16 vCPUs (AMD EPYC)."]}